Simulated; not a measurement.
{"formula": "C15H20N2O", "space_group": "Cc", "property": "Bader charges", "method": {"name": "r²SCAN+rVV10, with Bader's analysis of the density", "program": "our DFT code", "known_error": "In our tests on over 100 crystals, our DFT code's and VASP's mean charges of an element differed by 0.01 e in the median, and by about 0.3 e at most, in perchlorates, where our DFT code's match a calculation with all the electrons."}, "notes": ["Sites are numbered by element in the order of the structure's list, and are given only where an element's atoms differ by 0.05 e or more.", "A Bader charge is not an oxidation state: in a salt it's usually smaller, and in an alloy it also counts how the atoms share the space.", "Our own script averages the atoms' charges, and gives any maximum of the density on a bond between two like atoms of a non-metal or metalloid to those atoms.", "The remaining notes are on the crystal's structure and ground state.", "In a crystal of molecules, the gap in r²SCAN+rVV10 was typically 35 to 45% narrower than by G₀W₀ in our tests."], "structure": {"cell": {"a": 10.085, "b": 12.843, "c": 10.442, "beta": 108.7}, "sites": [["C", "4a", 0, 0.0066, 0], ["C", "4a", 0.0532, 0.0409, 0.1475], ["C", "4a", 0.0587, 0.4279, 0.4292], ["C", "4a", 0.0739, 0.4754, 0.5542], ["C", "4a", 0.1943, 0.095, 0.179], ["C", "4a", 0.1973, 0.4683, 0.0842], ["C", "4a", 0.197, 0.241, 0.6989], ["C", "4a", 0.2069, 0.1994, 0.8245], ["C", "4a", 0.2587, 0.1337, 0.3233], ["C", "4a", 0.3103, 0.2323, 0.6508], ["C", "4a", 0.3271, 0.1475, 0.8991], ["C", "4a", 0.3736, 0.4348, 0.9646], ["C", "4a", 0.4011, 0.1833, 0.3433], ["C", "4a", 0.431, 0.1798, 0.7252], ["C", "4a", 0.4401, 0.135, 0.8501], ["H", "4a", 0.018, 0.327, 0.1859], ["H", "4a", 0.0065, 0.4716, 0.6158], ["H", "4a", 0.0636, 0.0272, 0.7132], ["H", "4a", 0.0832, 0.0361, 0.476], ["H", "4a", 0.1029, 0.281, 0.6396], ["H", "4a", 0.1205, 0.2068, 0.8642], ["H", "4a", 0.1844, 0.1613, 0.1101], ["H", "4a", 0.1878, 0.19, 0.3464], ["H", "4a", 0.2213, 0.4215, 0.2642], ["H", "4a", 0.2677, 0.0402, 0.1568], ["H", "4a", 0.2697, 0.0688, 0.3941], ["H", "4a", 0.3038, 0.2668, 0.5542], ["H", "4a", 0.3325, 0.1146, 0.9959], ["H", "4a", 0.346, 0.408, 0.8601], ["H", "4a", 0.3908, 0.2493, 0.2747], ["H", "4a", 0.3958, 0.3662, 0.0299], ["H", "4a", 0.4501, 0.2111, 0.4467], ["H", "4a", 0.4732, 0.1269, 0.3227], ["H", "4a", 0.4759, 0.4255, 0.4329], ["H", "4a", 0.4773, 0.4071, 0.6699], ["O", "4a", 0.2628, 0.4079, 0.1874], ["N", "4a", 0.166, 0.4532, 0.3851], ["N", "4a", 0.2496, 0.4826, 0.9812]], "relaxed_in": "r²SCAN+rVV10", "starting_structure": "a measured one from the Crystallography Open Database"}, "values": {"mean_charges_e": {"C": 0.12, "H": 0.05, "O": -1.26, "N": -0.84}, "charges_of_unlike_sites_e": {"C1": 0.03, "C2": 0.02, "C3": 0.51, "C4": -0.01, "C5": 0.03, "C6": 1.14, "C7": -0.04, "C8": -0.04, "C9": 0.04, "C10": -0.04, "C11": -0.04, "C12": 0.36, "C13": -0.02, "C14": -0.04, "C15": -0.01, "H1": 0.05, "H2": 0.07, "H3": 0.01, "H4": 0.01, "H5": 0.06, "H6": 0.05, "H7": -0.02, "H8": -0.01, "H9": 0.64, "H10": -0.02, "H11": -0.01, "H12": 0.06, "H13": 0.05, "H14": 0.06, "H15": 0.02, "H16": 0.06, "H17": -0.01, "H18": 0.0, "H19": 0.01, "H20": 0.0, "N1": -0.8, "N2": -0.89}, "mean_basin_volumes_Å3": {"C": 9.7, "H": 6.6, "O": 17.1, "N": 12.0}}, "ground_state": {"method": "r²SCAN+rVV10", "program": "our DFT code", "energy_above_hull_meV_per_atom": 135, "magnetic_order": "none"}, "notes_on_the_results": {"notes": ["The remaining notes are on the crystal's structure and ground state.", "Its volume ends 5% smaller than in the measured structure from which it began. The calculation leaves out thermal and zero-point expansion."]}, "run_times": {"this_property": ["Our DFT code, r²SCAN+rVV10 single point with Bader charges (76 atoms, 84 k-points): 49 s on 16 vCPUs (AMD EPYC)."]}}